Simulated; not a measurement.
{"formula": "C14H28N2O12Zn", "space_group": "P-1", "property": "effective masses", "method": {"name": "r²SCAN+rVV10 without spin–orbit coupling or phonons, as the bare bands' conductivity masses, averaged over each edge's carriers at 300 K", "program": "The DFT code and BoltzTraP2 26.3.1"}, "notes": ["A carrier's mass is the harmonic mean over directions.", "The distance to the next band is the least at one k-point, among the states within 0.1 eV of the edge.", "A density-of-states mass gives the effective density of states at 300 K, and can lie under the conductivity mass where a band isn't parabolic.", "Values are capped at 50 mₑ. A heavier mass is only rough, and the interpolation's noise can make it far too light.", "Coordinates of k are in the reciprocal axes of the conventional cell.", "The remaining notes are on the crystal's structure and ground state.", "The gap in r²SCAN+rVV10 is typically 20 to 30% too narrow, by our tests."], "caution": "Some of these results are doubtful; see the notes after them.", "structure": {"cell": {"a": 6.859, "b": 7.723, "c": 9.69, "alpha": 79.41, "beta": 87.37, "gamma": 70.91}, "sites": [["N", "2i", 0.0409, 0.8051, 0.1882], ["H", "2i", 0.0652, -0.0183, 0.6981], ["H", "2i", 0.0945, 0.1822, 0.4771], ["H", "2i", 0.1145, 0.353, 0.3014], ["H", "2i", 0.1381, 0.5754, 0.0913], ["H", "2i", 0.2418, 0.1933, 0.0174], ["H", "2i", 0.2454, 0.0882, 0.1723], ["H", "2i", 0.3053, 0.7638, 0.8693], ["H", "2i", 0.3984, 0.816, 0.9984], ["H", "2i", 0.3597, 0.4049, 0.5877], ["H", "2i", 0.3742, 0.3827, 0.8411], ["H", "2i", 0.39, 0.6236, 0.3654], ["H", "2i", 0.4155, 0.9025, 0.4073], ["H", "2i", 0.4381, 0.1745, 0.812], ["H", "2i", 0.5069, 0.0552, 0.3343], ["Zn", "1a", 0, 0, 0], ["C", "2i", 0.0097, 0.5634, 0.4349], ["C", "2i", 0.022, 0.1308, 0.6926], ["C", "2i", 0.0391, 0.2453, 0.5684], ["C", "2i", 0.0756, 0.4981, 0.3096], ["C", "2i", 0.0893, 0.6224, 0.19], ["C", "2i", 0.3996, 0.6403, 0.6512], ["C", "2i", 0.4748, 0.476, 0.576], ["O", "2i", 0.1525, 0.1582, 0.0926], ["O", "2i", 0.2871, 0.8627, 0.9269], ["O", "2i", 0.3435, 0.6051, 0.7767], ["O", "2i", 0.3975, 0.7992, 0.5892], ["O", "2i", 0.3991, 0.2504, 0.8859], ["O", "2i", 0.4314, 0.9734, 0.3148]], "relaxed_in": "r²SCAN+rVV10", "starting_structure": "a measured one from the Crystallography Open Database"}, "values": {"electron_mass_mₑ": 23, "electron_masses_by_direction_mₑ": {"at 18° from [01−1]": 12, "at 10° from [011]": 35, "at 9° from the normal to the bc plane": "over 50"}, "electron_density_of_states_mass_mₑ": 9.7, "effective_density_of_conduction_states_at_300_K_per_cm3": 7.6e+20, "conduction_bottom_at": "zone-boundary point k = (0, 0.5, 0.5)", "distance_to_the_next_conduction_band_eV": 1.15, "hole_mass_mₑ": 5.7, "hole_masses_by_direction_mₑ": {"along [1−1−1]": 2.1, "at 20° from [01−1]": 20, "at 17° from a": "over 50"}, "hole_density_of_states_mass_mₑ": 8.6, "effective_density_of_valence_states_at_300_K_per_cm3": 6.3e+20, "valence_top_at": "zone-boundary point k = (0.5, 0, −0.5)", "distance_to_the_next_valence_band_eV": 0.07}, "ground_state": {"method": "r²SCAN+rVV10", "program": "dft", "energy_above_hull_meV_per_atom": 96, "magnetic_order": "none"}, "notes_on_the_results": {"notes": ["Electrons, whose edge lies at the zone-boundary point k = (0, 0.5, 0.5): 12.1 mₑ at 18° from [01−1], 34.6 at 10° from [011] and 54 at 9° from the normal to the bc plane, with a harmonic mean of 23.1. Their density-of-states mass, with all bands and valleys, is 9.73 mₑ. At the edge's own wavevector, the next band lies 1.19 eV higher. Among the states within 0.1 eV of the edge, that vertical distance falls to about 1.15 eV.", "Holes, whose edge lies at the zone-boundary point k = (0.5, 0, −0.5): 2.13 mₑ along [1−1−1], 19.7 at 20° from [01−1] and 170 at 17° from a, with a harmonic mean of 5.70. Their density-of-states mass, with all bands and valleys, is 8.60 mₑ. At the edge's own wavevector, the next band lies 0.21 eV lower. Among the states within 0.1 eV of the edge, that vertical distance falls to about 0.07 eV.", "The remaining notes are on the crystal's structure and ground state.", "Its volume ends 7% smaller than in the measured structure from which it began. The calculation leaves out thermal and zero-point expansion."], "on_the_method": {"known_error": "We have no test on bands as narrow as its electrons' and holes', whose masses depend strongly on the functional, and whose real carriers often hop as small polarons."}}, "run_times": {"this_property": ["r²SCAN+rVV10 single point with band energies, 5 runs (57 atoms, 24 k-points): from 8 s (bands at 28 k-points) to 47 s (bands at 320 k-points) on 16 vCPUs (AMD EPYC), summing to 2.4 min.", "BoltzTraP2, band interpolation and Boltzmann transport (57 atoms, 5 bands, 341 irreducible k-points): 4 s on 4 vCPUs (Intel Xeon).", "Together these used 38 vCPU-minutes."]}}